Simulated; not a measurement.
{"formula": "La3AgSnS7", "space_group": "P6_3", "property": "elastic stiffness", "method": {"name": "r²SCAN, from the stresses under strains of about 1% with the atoms relaxed, at 0 K", "program": "dft", "known_error": "In our tests of r²SCAN on semiconductors and insulators without moments, the bulk modulus was typically 6% from the measured one (167 crystals), and the shear modulus 4%, mostly too high (57)."}, "notes": ["The constants are the independent ones, in Voigt's notation, with x along a and y in the plane of a and b.", "The first three moduli are a polycrystal's, as Hill's means of Reuss's and Voigt's bounds, and they give the sound speeds and the Debye temperature. The hydrostatic bulk modulus is a single crystal's, in the limit of zero pressure. The minimum conductivity is Cahill's estimate of what vibrations alone would carry in the same solid fully disordered, at high temperature, and isn't the crystal's.", "An elastically stable crystal can still have unstable vibrations.", "The values leave out spin–orbit coupling.", "The remaining notes are on the crystal's structure and ground state.", "r²SCAN puts Cu's and Ag's filled d levels too high, so such a compound's gap is typically 0.6 to 1.1 eV too narrow, and can close."], "values": {"bulk_modulus_GPa": 60.7, "shear_modulus_GPa": 29.6, "young_modulus_GPa": 76.3, "poisson_ratio": 0.29, "elastically_stable": true, "elastic_constants_GPa": {"C11": 103, "C12": 33.7, "C13": 48.5, "C33": 80.5, "C44": 33.6}, "density_g_per_cm3": 5.0, "hydrostatic_bulk_modulus_GPa": 60.7, "bulk_modulus_bounds_GPa": [60.7, 60.8], "shear_modulus_bounds_GPa": [28.4, 30.7], "universal_anisotropy_index": 0.4, "bulk_over_shear_modulus": 2.06, "young_moduli_along_x_y_z_GPa": [73.2, 73.2, 46.0], "linear_compressibilities_along_x_y_z_per_TPa": [5.1, 5.1, 6.28], "longitudinal_sound_speed_km_per_s": 4.47, "transverse_sound_speed_km_per_s": 2.43, "mean_sound_speed_km_per_s": 2.71, "debye_temperature_K": 280, "minimum_lattice_thermal_conductivity_W_per_m_K": 0.62}, "measured": ["Measured: density 5.158 g/cm³ (hexagonal, calculated from lattice parameters).", "Measured: density 5.158 g/cm³ (hexagonal, X-ray density)."], "structure": {"cell": {"a": 10.486, "c": 6.049}, "sites": [["Ag", "2a", 0, 0, 0], ["La", "6c", 0.1311, 0.359, 0.0654], ["Sn", "2b", "1/3", "2/3", 0.6435], ["S", "2b", "1/3", "2/3", 0.2541], ["S", "6c", 0.0953, 0.5788, 0.8108], ["S", "6c", 0.1003, 0.2664, 0.5392]], "relaxed_in": "r²SCAN", "starting_structure": "a calculated one from the Materials Project"}, "ground_state": {"method": "r²SCAN", "program": "dft", "energy_above_hull_meV_per_atom": 0, "magnetic_order": "none"}, "run_times": {"this_property": ["r²SCAN relaxation in a fixed cell for the elastic constants, 5 runs (24 atoms, 45 k-points): from 18 s (2 steps) to 83 s (5 steps) on 16 vCPUs (AMD EPYC), summing to 4.2 min."]}}